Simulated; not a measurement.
{"formula": "Al4C3", "space_group": "R-3m", "property": "infrared spectrum", "method": {"name": "r²SCAN, from the harmonic vibrations at Γ and the Born charges", "program": "dft", "known_error": "In our tests of r²SCAN on 200 measured infrared and Raman lines of 41 crystals, half of the frequencies were within 1.6% and nine in ten within 7%, soft ones worst, but no intensity was compared with a measurement."}, "notes": ["By symmetry, the optical modes are 3A1g + 3Eg, seen in Raman spectra alone; and 3A2u + 3Eu, seen in infrared spectra alone.", "The lines are at their harmonic, transverse frequencies. Stability away from Γ wasn't calculated. Only some are described one by one, mostly the strongest. Intensities are areas, averaged over directions and for a mole of the formula as it's written. A relative one has the largest as 100, and is null where symmetry forbids the line. Brackets give the direction of the field that is absorbed. Only the main shares of the kinetic energy are given. A line with no motion named may still stretch bonds.", "The remaining notes are on the crystal's structure and ground state.", "The gap in r²SCAN is typically 20 to 30% too narrow, by our tests."], "caution": "Some of these results are doubtful; see the notes after them.", "structure": {"cell": {"a": 3.337, "c": 24.948}, "sites": [["Al", "6c", 0, 0, 0.1301], ["Al", "6c", 0, 0, 0.2935], ["C", "3a", 0, 0, 0], ["C", "6c", 0, 0, 0.2168]], "relaxed_in": "r²SCAN", "starting_structure": "a measured one from the Crystallography Open Database"}, "values": {"infrared_active_lines": 6, "strongest_line_cm-1": 428, "its_intensity_km_per_mol": 3364, "total_intensity_km_per_mol": 10795, "highest_polar_longitudinal_frequency_cm-1": 874, "lines": [{"frequency_cm-1": 179, "symmetry": "Eu (⊥ c)", "relative_intensity": 2, "raman_active": false, "kinetic_energy": "Al 79%, C 21%"}, {"frequency_cm-1": 339, "symmetry": "A2u (∥ c)", "relative_intensity": 23, "raman_active": false, "kinetic_energy": "Al 66%, C 34%"}, {"frequency_cm-1": 428, "symmetry": "Eu (⊥ c)", "relative_intensity": 100, "raman_active": false, "kinetic_energy": "C 83%, Al 17%", "motion": "stretches Al–C"}, {"frequency_cm-1": 569, "symmetry": "A2u (∥ c)", "relative_intensity": 42, "raman_active": false, "kinetic_energy": "C 51%, Al 49%", "motion": "stretches Al–C"}, {"frequency_cm-1": 733, "symmetry": "A2u (∥ c)", "relative_intensity": 56, "raman_active": false, "kinetic_energy": "C 90%", "motion": "stretches Al–C"}, {"frequency_cm-1": 739, "symmetry": "Eu (⊥ c)", "relative_intensity": 98, "raman_active": false, "kinetic_energy": "C 70%, Al 30%", "motion": "stretches Al–C"}, {"frequency_cm-1": 883, "symmetry": "A1g", "relative_intensity": null, "raman_active": true, "kinetic_energy": "C 77%, Al 23%", "motion": "stretches Al–C"}], "all_absorbing_lines_cm-1": [179, 339, 428, 569, 733, 739], "their_relative_intensities": [2, 23, 100, 42, 56, 98]}, "measured": ["The measured highest Raman-active phonon that isn't an LO mode is 864 cm⁻¹, the highest of six Raman-active modes, at room temperature, by Raman spectroscopy, on a powder (Kennedy et al., Green Chemistry, 2015).", "A measured frequency includes anharmonicity, which a harmonic one leaves out, and a mode that the measurement doesn't see can lie higher."], "ground_state": {"method": "r²SCAN", "program": "dft", "energy_above_hull_meV_per_atom": 0, "magnetic_order": "none"}, "notes_on_the_results": {"notes": ["The second strongest line, at 739 cm⁻¹, is 98% as strong as the strongest, so a small error could make them change places.", "The Born charges, as means over directions and each element's atoms, are 2.48 for Al and −3.30 for C."]}, "run_times": {"this_property": ["r²SCAN DFPT Γ-point phonons, permittivity and Born charges with their ground state (7 atoms, 256 k-points, 256-point k-mesh for the field's response in a reduced basis): 94 s on 16 vCPUs (Intel Xeon)."]}}